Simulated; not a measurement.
{"formula": "Na2HfTeO6", "space_group": "R-3", "property": "refractive index and optical absorption", "method": {"name": "r²SCAN by independent particles, moved to HSE06's gap, without excitons, local fields, phonons or spin–orbit coupling", "program": "dft", "known_error": "In our tests on 54 crystals with direct gaps over 1.2 eV, it missed the refractive index measured below the gap by 3% on average, while Abbe numbers were about a quarter too high, and absorption near the edge was often only half the measured."}, "notes": ["If p, d or f levels of Te form a band edge, spin–orbit coupling mixes them, which can brighten a weak or forbidden transition, though not one that parity forbids, and can shrink the spread between polarisations.", "Coordinates of k are in the reciprocal axes of the conventional cell.", "The remaining notes are on the crystal's structure and ground state.", "The gap in r²SCAN is typically 20 to 30% too narrow, by our tests."], "values": {"refractive_index_at_long_wavelengths": 1.85, "electronic_permittivity": 3.43, "refractive_index_at_589_nm": 1.88, "birefringence_at_long_wavelengths": 0.005, "birefringence_at_589_nm": 0.005, "abbe_number": 44, "onset_of_direct_absorption_at_1_per_μm_eV": 5.37, "onset_above_band_gap_eV": 0.51, "onset_of_direct_absorption_at_10_per_μm_eV": 6.03, "direct_absorption_at_589_nm_per_μm": 0, "efficiency_of_an_ideal_solar_cell_0.5_μm_thick_by_direct_absorption_percent": 0.0}, "structure": {"cell": {"a": 5.504, "c": 13.571}, "sites": [["Na", "6c", 0, 0, 0.252], ["Hf", "3a", 0, 0, 0], ["Te", "3b", 0, 0, 0.5], ["O", "18f", 0.0146, 0.436, 0.2475]], "relaxed_in": "r²SCAN", "starting_structure": "a calculated one, made by putting other elements into a structure from the Materials Project or the Crystallography Open Database and relaxing it with the learned potential PET-OMat"}, "ground_state": {"method": "r²SCAN", "program": "dft", "energy_above_hull_meV_per_atom": 0, "magnetic_order": "none"}, "notes_on_the_results": {"notes": ["Every transition is moved up by 1.14 eV, which makes the least direct gap 4.98 eV, as in HSE06. The band gap in HSE06 is 4.86 eV, and without phonons nothing is absorbed between the two.", "The transition across r²SCAN's least direct gap, at the zone-boundary point k = (0, 0.5, 1), is forbidden or nearly so: its Kane energy 2|p|²/m is under 0.01 eV. No transition at that point up to 3.0 eV higher has a mean Kane energy of 1 eV.", "Direct absorption that is under 1 per μm, but can still matter in a thick piece, begins at the least direct gap of 4.98 eV.", "Some polarisation reaches 1 per μm at 5.30 eV, and at 5.42 eV all of them do, a spread of 0.12 eV. By axis, it is first reached at 5.42 eV across c and 5.30 eV along c.", "Up to 12 eV, the mean ε₂, smoothed by 0.1 eV, has peaks of 2.3 at 6.7 eV, 5.3 at 8.4 eV and 4.0 at 11.0 eV.", "The onsets share the error of HSE06's gap. In our tests on crystals other than halides to which it gave 4 to 6 eV, HSE06 missed 14 measured band gaps by 0.4 eV on average, nearly always too narrow, and 28 edges of absorption by as much, either way."]}, "run_times": {"this_property": ["HSE06 single point with band energies (10 atoms, 50 k-points, bands at 2 k-points): 11 s on 16 vCPUs (AMD EPYC).", "r²SCAN single point with independent-particle optics (10 atoms, 5×5×5 k-mesh, 81 bands, k·p interpolation between the k-points): 46 s on 4 vCPUs (Intel Xeon).", "r²SCAN single point with independent-particle optics (10 atoms, 5×5×5 k-mesh, 1 k-point for the optics, 22 empty bands): 15 s on 4 vCPUs (Intel Xeon).", "Together these used 7.0 vCPU-minutes."]}}